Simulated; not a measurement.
{"formula": "ErCu4Au", "space_group": "F-43m", "property": "surface energy and work function", "of": {"face": "(1 1 0)", "termination": "half a plane of Cu, with ErCu2Au at 1.25 Å beneath it as cut"}, "method": {"name": "r²SCAN on a slab", "program": "our DFT code", "known_error": "In our r²SCAN tests, work functions were 0.2 eV too low on average and up to 0.7 (37 faces of 16 crystals), and five elements' mean surface energies within 21% of measurement; compounds' are untested."}, "notes": ["The surface stress is rough: in our test on one face of a metal, it went from 0.8 to 1.9 N/m with the mesh and the thickness.", "The cut leaves half of one plane on each side, and a face that ends in a whole plane can have very different values.", "The cut breaks 22.9 Cu–Au (2.91 Å), 17.2 Cu–Cu (2.47 Å), 17.2 Er–Cu (2.91 Å) and 5.7 Er–Au (3.04 Å) bonds per nm², for the two new faces together.", "The slab is bare and stoichiometric. A learned potential (PET-OMat) chose its cut and starting positions, from which r²SCAN relaxed it. A reconstruction may have been missed, and no other thickness was tried.", "The values leave out spin–orbit coupling.", "The remaining notes are on the crystal's structure and ground state.", "Er is calculated as trivalent, with its 4f electrons held in the core, so their moment and levels are left out. Its PAW file is pslibrary's, regenerated with an added f projector that was set by agreement with VASP.", "The ground state's values with spin–orbit coupling are our DFT code's without it, plus the changes that VASP finds in r²SCAN, since our DFT code can't add it with our PAW files that hold 4f electrons in the core."], "structure": {"cell": {"a": 7.022}, "sites": [["Er", "4a", 0, 0, 0], ["Cu", "16e", 0.6243, 0.6243, 0.6243], ["Au", "4c", 0.25, 0.25, 0.25]], "relaxed_in": "r²SCAN", "starting_structure": "a calculated one from the Materials Project", "slab": {"atoms": 30, "thickness_A": 12.4, "surface_cell": {"a": 4.97, "b": 7.02, "gamma": 90.0}}}, "values": {"surface_energy_J_per_m2": 1.69, "work_function_eV": 4.19, "tensile_surface_stress_averaged_over_directions_N_per_m": 1.3, "outer_atoms_move_out_from_slab_middle_A": {"Cu": -0.16}}, "ground_state": {"method": "r²SCAN", "program": "our DFT code", "energy_above_hull_meV_per_atom": 0, "magnetic_order_without_4f_moments": "none"}, "notes_on_the_results": {"notes": ["Another cut of this face gives 1.68 J/m², as the mean of its two sides."]}, "run_times": {"this_property": ["The learned potential PET-OMat, first guess at the structure, which DFT may not use (6 atoms): 10 s on 4 vCPUs (AMD EPYC).", "The learned potential PET-OMat, screening and relaxations of candidate slabs, 3 runs (at most 112 atoms): from 54 s (1 face) to 2.7 min (7 faces) on 16 vCPUs (AMD EPYC), summing to 4.6 min.", "Our DFT code, r²SCAN relaxation in a fixed cell, 7 runs (cell with vacuum): from 25 s (24 atoms, 64 k-points, 4 steps) to 1.7 min (48 atoms, 32 k-points, 4 steps) on 16 vCPUs (AMD EPYC), summing to 7.0 min.", "Our DFT code, r²SCAN single point, 9 runs: from 25 s (24 atoms, 121 k-points, cell with vacuum) to 1.7 min (30 atoms, 88 k-points, cell with vacuum) on 16 vCPUs, summing to 9.3 min.", "Our DFT code, r²SCAN single point, 3 runs (6 atoms): from 89 s (1,936 k-points) to 5.0 min (2,376 k-points) on 4 vCPUs (AMD EPYC), summing to 9.1 min.", "Together these used 6.2 vCPU-hours.", "These runs were for 7 cuts of its faces together."]}}